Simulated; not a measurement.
{"formula": "LiVF3", "space_group": "R3c", "property": "magnetic ground state among collinear orders", "method": {"name": "r²SCAN+U (U = 1 eV on V)", "program": "dft", "known_error": "On oxides and halides with a U in our tests, it told rightly whether a magnet has a net moment or is an antiferromagnet in 158 of 184, missed measured ordered moments by 0.3 μB on average, and gave an order to 10 of 11 that really have none. Its competing phases and elements may have used any of our builds. Put on one zero, their energies agreed within 0.13 meV per atom in nine of ten, but about one magnetic run in fifty ended in another state."}, "notes": ["The moments are spins alone, and a site's is that within a sphere whose radius is about 0.4 of its atom's shortest bond.", "In our tests on five chlorides and bromides, the gap in r²SCAN with a U was up to 1.5 eV too narrow. We have tested no fluoride, whose gap may be several eV too narrow."], "caution": "Some of these results are doubtful; see the notes after them.", "values": {"magnetic_order": "ferromagnetic", "kind_of_order_is_decided_in_this_method": true, "net_moment_μB_per_formula_unit": 3.0, "magnetisation_T": 0.64, "site_moments_μB": {"V": 2.28}, "list_of_orders": [{"order": "parallel spins", "energy_meV_per_magnetic_atom": 0}, {"order": "spins opposed in 1/3 of the V–V pairs at 3.80 Å and 1/3 at 5.57 Å", "energy_meV_per_magnetic_atom": 1.2}, {"order": "spins opposed in 1/3 of the V–V pairs at 3.80 Å and 2/3 at 5.57 Å", "energy_meV_per_magnetic_atom": 1.2}, {"order": "spins opposed in half of the V–V pairs at 3.80 Å and 1/3 at 5.57 Å", "energy_meV_per_magnetic_atom": 1.8}, {"order": "spins opposed in all of the V–V pairs at 3.80 Å and none at 5.57 Å", "energy_meV_per_magnetic_atom": 3.6}]}, "structure": {"cell": {"a": 5.167, "c": 14.115}, "sites": [["Li", "6a", 0, 0, 0], ["V", "6a", 0, 0, 0.2074], ["F", "18b", 0.0074, 0.3165, 0.1146]], "relaxed_in": "r²SCAN+U (U = 1 eV on V)", "starting_structure": "a calculated one from the Materials Project"}, "ground_state": {"method": "r²SCAN+U", "program": "dft", "energy_above_hull_meV_per_atom": 23}, "notes_on_the_results": {"notes": ["By their coarse meshes of k-points, the list's energies can be several meV off.", "This is the lowest state found from eight collinear starts. The list's distances and energies, per V, are from rougher runs with fewer k-points, on the structure relaxed from parallel spins. With the full k-points, and relaxed only where that promised a gain, the best other state (spins opposed in 1/3 of the pairs at 3.80 Å and 2/3 at 5.57 Å) lies 1.2 meV per V higher. The gap depends on the magnetic order: on the k-points of the final runs in r²SCAN+U, an order with opposed spins at +1.2 meV per V has a gap about 0.3 eV wider than the given order's. The list leaves out further states, from +1.9 up."]}}